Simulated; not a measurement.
{"material": "amorphous SiO₂/largely crystalline HfO₂ with an oxide layer of 75% Ce and 25% Ta", "family": "dipole layers between amorphous silica and largely crystalline hafnia", "design": {"dopant": "Ce", "codopant": "Ta", "share": 25}, "added_cations_1e14_per_cm2": {"Ce": 5.44, "Ta": 1.81}, "method": "Learned potentials made this structure. NEP89 quenched the two films, and PET-MAD relaxed them, and then, with every mass set to 25 u, melted the middle of the stack at 5000 K, held it at 3200 K for 4.5 ps, cooled it to 1400 K in 9 ps and then to 100 K, and relaxed it. r²SCAN at 500 eV (PAW, Γ point, dipole correction) then relaxed it for up to 12 steps, towards 0.12 eV/Å. Atoms tagged 0 stayed where the potentials put them, and those tagged 2 moved as one body. The undoped stacks' and crystalline oxides' values were calculated beforehand in the DFT code, with the same PAW files. A threshold shift is the vacuum step of a blank, which is the same stack with a layer of HfO₂, less this stack's.", "check_against_measurements": "This method missed its check: for six elements, differences between mean shifts were 0.32 V off, where 0.25 was allowed and predicting no change gives 0.44. That supports a large change's direction, and not its size. The other quantities are unchecked. No measured shift was compared for Ce.", "limits": "There is no silicon channel, gate metal or fixed charge, and the layer was put at the interface by hand. The potentials have no explicit long-range electrostatics. PET-MAD's energies favour large dipoles more than r²SCAN's do, so it probably exaggerates differences between layers. The slab's free faces can set its gap. The melt's height is fixed by an assumed volume for each oxide, which the added thickness mostly repeats.", "note": "This is one small glass. Its step scatters from glass to glass by 0.6 to 1.2 V, depending on the layer, so only the mean of many is a prediction. A state's shares are as the DFT code divides it among the atoms, and another division would give other shares.", "zero_of_the_shifts": "The blank only adds HfO₂ to HfO₂, which should shift nothing, yet its vacuum step lies 0.26 ± 0.05 V from that of the stack with no layer, for an unknown cause. So the zero of these shifts is unsure by about that much, and those from the blank were mostly more negative than the measured ones.", "threshold_shift_of_all_cells_V": {"mean": -0.373, "standard_error": 0.055, "cells": 120, "mean_from_the_stack_with_no_layer": -0.098}, "left_out_of_the_mean_because": "the gap was under 0.2 eV", "r2SCAN": {"vacuum_step_hafnia_less_silica_eV": 0.992, "slab_gap_eV": 0.063, "highest_filled_state_shares": {"O": 0.95, "Si": 0.0, "Hf": 0.04, "Ce": 0.0, "Ta": 0.0}, "lowest_empty_state_shares": {"O": 0.03, "Si": 0.0, "Hf": 0.0, "Ce": 0.97, "Ta": 0.0}, "threshold_shift_V": -2.682, "largest_force_left_eV_per_angstrom": 2.459, "dopants": {"Ce": {"effective_coordination_number": 4.5, "oxygen_bond_angstrom": 2.203, "share_of_its_oxygens_on_Si": 0.29, "share_of_its_oxygens_on_Hf": 0.79}, "Ta": {"effective_coordination_number": 5.54, "oxygen_bond_angstrom": 1.98, "share_of_its_oxygens_on_Si": 0.08, "share_of_its_oxygens_on_Hf": 0.83}}, "Si_O_Si_bridges": 42, "oxygens_on_one_Si": 12, "O_O_bonds": 0}, "structure_from_the_learned_potentials": {"cell_angstrom": [10.5, 10.5, 29.0], "elements": "O O O O O O O O O Si O O Si Si O Si Si Si O O O O O O O Si O O O O O Si O O O O O O O O O O Si Si Si O Si O O O Si O O O Si Si O O Si Si Si O Si O Si Si O O Si O Si Si O Hf O O O O O O O Hf Hf O O O Hf Hf O Hf O O O Hf Hf O Hf O O O Hf O O O O O O Hf O O O O Hf O O Hf O Hf Hf O O O O Hf O Hf O O O O O Hf O Hf Hf O Hf Hf O Hf O Hf O O Ce O O O O O O O Ta Ce O Ce O O O O O O Ce Ce Ce O O O Ta", "tags": "1001000100101011101011011101100011011110001100100000001011101111101100002221211212211121211222111111121212112122211111221221121112222212212221221111111111111111111111111", "positions_angstrom": [[3.487, 2.045, 9.862], [7.977, 2.748, 6.651], [0.426, 9.484, 7.234], [0.504, 1.991, 12.845], [2.584, 2.646, 5.524], [4.185, 0.449, 5.985], [9.515, 9.741, 5.047], [1.723, 5.985, 9.777], [2.039, 4.202, 7.55], [7.746, 1.691, 7.847], [10.309, 10.204, 11.897], [6.371, 1.012, 7.39], [2.499, 0.969, 9.262], [0.568, 9.525, 5.607], [6.216, 5.668, 14.562], [5.313, 5.098, 9.458], [1.457, 5.207, 11.297], [9.56, 9.828, 8.022], [5.604, 0.695, 9.886], [1.297, 8.131, 5.11], [8.487, 6.072, 9.952], [3.281, 10.002, 9.488], [8.597, 4.931, 5.41], [9.145, 7.995, 11.546], [7.631, 2.137, 9.402], [1.51, 4.778, 16.972], [0.085, 3.268, 6.022], [7.961, 6.07, 12.655], [5.814, 6.33, 10.348], [8.351, 9.051, 7.266], [9.152, 0.88, 7.851], [5.559, 10.349, 6.643], [1.993, 3.751, 10.855], [10.39, 5.57, 11.591], [2.138, 6.81, 7.286], [1.173, 0.934, 10.205], [9.831, 9.301, 9.511], [6.819, 2.009, 11.918], [2.216, 5.537, 12.695], [9.245, 4.48, 7.994], [2.243, 1.184, 7.676], [7.773, 6.522, 7.361], [8.986, 6.373, 11.461], [5.152, 7.49, 11.227], [9.147, 3.828, 6.486], [1.614, 5.299, 5.227], [3.511, 3.144, 11.052], [8.038, 7.598, 5.024], [1.598, 0.23, 5.274], [6.657, 4.666, 8.621], [1.607, 3.85, 6.032], [4.051, 5.562, 8.544], [10.165, 6.702, 6.39], [6.602, 9.758, 5.503], [6.972, 1.202, 10.555], [1.216, 6.734, 5.951], [8.6, 2.962, 14.109], [5.7, 7.453, 12.715], [4.935, 9.817, 9.408], [2.69, 1.112, 6.107], [6.88, 6.824, 13.654], [3.735, 2.788, 12.587], [9.183, 9.494, 11.001], [5.598, 8.82, 10.446], [1.018, 0.845, 11.889], [8.066, 5.465, 8.542], [4.762, 4.046, 10.538], [7.872, 10.381, 10.886], [8.619, 6.443, 5.988], [5.19, 9.317, 7.875], [2.451, 5.576, 8.298], [8.099, 9.102, 5.654], [5.544, 3.921, 22.158], [4.074, 7.422, 23.546], [2.778, 2.175, 23.921], [4.468, 9.706, 19.455], [5.221, 9.171, 23.971], [3.752, 7.247, 19.075], [7.384, 8.047, 14.567], [8.073, 3.923, 21.968], [1.862, 6.335, 17.445], [6.66, 5.671, 22.449], [1.41, 2.174, 22.446], [4.716, 4.09, 19.14], [10.434, 6.697, 15.214], [8.321, 0.529, 14.646], [1.411, 9.173, 22.443], [1.669, 6.785, 14.379], [10.472, 2.171, 23.972], [4.128, 2.375, 17.342], [9.91, 9.032, 16.94], [2.779, 9.176, 23.918], [2.777, 5.677, 23.92], [4.074, 0.421, 23.548], [6.784, 4.022, 19.593], [8.0, 6.46, 17.016], [2.937, 3.742, 19.901], [1.545, 2.187, 20.232], [4.552, 9.252, 15.92], [1.817, 4.608, 15.386], [3.495, 7.715, 16.839], [2.824, 7.423, 21.961], [1.51, 9.155, 20.419], [5.219, 5.671, 23.971], [6.523, 5.996, 20.123], [8.028, 5.674, 23.925], [6.494, 2.15, 20.313], [9.993, 1.638, 14.639], [0.294, 3.924, 22.159], [2.217, 3.618, 17.905], [0.295, 7.424, 22.158], [10.472, 9.173, 23.971], [9.325, 7.423, 23.551], [3.928, 1.771, 19.363], [6.806, 9.126, 17.974], [5.69, 7.741, 19.308], [8.341, 0.667, 18.97], [2.597, 0.196, 19.453], [4.073, 3.92, 23.549], [8.074, 0.423, 21.966], [6.851, 9.182, 20.339], [8.03, 2.175, 23.926], [8.075, 7.422, 21.967], [6.356, 5.416, 16.554], [1.757, 5.45, 20.254], [6.661, 2.173, 22.451], [1.156, 0.356, 14.97], [5.424, 6.992, 17.337], [2.154, 8.917, 18.015], [2.824, 0.423, 21.962], [5.546, 0.423, 22.159], [9.326, 0.422, 23.55], [0.295, 0.423, 22.155], [1.409, 5.674, 22.445], [1.808, 7.35, 19.566], [5.22, 2.172, 23.976], [6.662, 9.172, 22.448], [6.08, 0.456, 19.265], [5.548, 7.422, 22.158], [9.324, 3.922, 23.553], [8.03, 9.175, 23.924], [9.863, 6.779, 17.088], [2.821, 3.923, 21.964], [10.471, 5.673, 23.973], [10.109, 2.468, 18.634], [7.007, 3.94, 17.667], [3.525, 6.563, 15.148], [2.012, 8.637, 15.57], [5.753, 0.425, 14.262], [8.869, 3.594, 19.54], [5.73, 1.151, 17.388], [10.268, 7.469, 19.034], [0.982, 10.11, 16.802], [3.919, 4.17, 14.397], [2.367, 0.028, 12.302], [1.763, 8.557, 11.04], [3.55, 2.085, 15.342], [3.556, 7.534, 11.194], [10.298, 1.562, 16.615], [4.541, 4.238, 16.439], [1.27, 8.003, 12.816], [2.65, 0.766, 17.357], [3.407, 0.126, 14.559], [6.75, 9.626, 15.887], [9.168, 9.419, 19.436], [0.495, 0.245, 18.697], [5.912, 3.137, 14.5], [10.426, 4.722, 17.344], [7.027, 1.915, 13.813]]}, "structure_after_r2SCAN": {"cell_angstrom": [10.5, 10.5, 29.0], "elements": "O O O O O O O O O Si O O Si Si O Si Si Si O O O O O O O Si O O O O O Si O O O O O O O O O O Si Si Si O Si O O O Si O O O Si Si O O Si Si Si O Si O Si Si O O Si O Si Si O Hf O O O O O O O Hf Hf O O O Hf Hf O Hf O O O Hf Hf O Hf O O O Hf O O O O O O Hf O O O O Hf O O Hf O Hf Hf O O O O Hf O Hf O O O O O Hf O Hf Hf O Hf Hf O Hf O Hf O O Ce O O O O O O O Ta Ce O Ce O O O O O O Ce Ce Ce O O O Ta", "tags": "1001000100101011101011011101100011011110001100100000001011101111101100002221211212211121211222111111121212112122211111221221121112222212212221221111111111111111111111111", "positions_angstrom": [[3.535, 1.992, 9.732], [7.977, 2.748, 6.651], [0.426, 9.484, 7.234], [0.632, 1.878, 12.826], [2.584, 2.646, 5.524], [4.185, 0.449, 5.985], [9.515, 9.741, 5.047], [1.733, 5.995, 9.753], [2.039, 4.202, 7.55], [7.746, 1.691, 7.847], [10.346, 10.12, 11.878], [6.371, 1.012, 7.39], [2.506, 0.907, 9.238], [0.568, 9.525, 5.607], [6.052, 5.436, 14.24], [5.308, 5.079, 9.463], [1.423, 5.1, 11.174], [9.56, 9.828, 8.022], [5.615, 0.647, 9.919], [1.297, 8.131, 5.11], [8.491, 6.15, 9.896], [3.283, 9.947, 9.464], [8.597, 4.931, 5.41], [9.044, 7.959, 11.567], [7.616, 2.126, 9.409], [1.551, 4.22, 16.713], [0.085, 3.268, 6.022], [7.981, 5.856, 12.56], [5.798, 6.257, 10.427], [8.351, 9.051, 7.266], [9.152, 0.88, 7.851], [5.559, 10.349, 6.643], [1.965, 3.678, 10.632], [10.366, 5.47, 11.463], [2.138, 6.81, 7.286], [1.196, 0.908, 10.191], [9.821, 9.266, 9.501], [6.778, 1.967, 11.957], [2.211, 5.333, 12.548], [9.245, 4.48, 7.994], [2.243, 1.184, 7.676], [7.773, 6.522, 7.361], [8.99, 6.329, 11.418], [5.217, 7.476, 11.283], [9.147, 3.828, 6.486], [1.614, 5.299, 5.227], [3.48, 3.081, 10.917], [8.038, 7.598, 5.024], [1.598, 0.23, 5.274], [6.657, 4.666, 8.621], [1.607, 3.85, 6.032], [4.051, 5.562, 8.544], [10.165, 6.702, 6.39], [6.602, 9.758, 5.503], [6.976, 1.187, 10.574], [1.216, 6.734, 5.951], [8.65, 2.683, 14.174], [5.968, 7.588, 12.685], [4.939, 9.789, 9.408], [2.69, 1.112, 6.107], [6.935, 6.614, 13.586], [3.661, 2.631, 12.426], [9.185, 9.443, 10.999], [5.599, 8.742, 10.382], [1.088, 0.72, 11.864], [8.066, 5.465, 8.542], [4.748, 3.991, 10.496], [7.9, 10.378, 10.889], [8.619, 6.443, 5.988], [5.19, 9.317, 7.875], [2.451, 5.576, 8.298], [8.099, 9.102, 5.654], [5.557, 3.314, 21.856], [4.087, 6.814, 23.244], [2.792, 1.567, 23.619], [4.522, 9.145, 19.126], [5.234, 8.564, 23.669], [3.818, 6.64, 18.789], [7.559, 7.572, 14.707], [8.086, 3.316, 21.666], [1.856, 5.792, 17.164], [6.674, 5.064, 22.147], [1.423, 1.567, 22.144], [4.66, 3.54, 19.015], [10.319, 6.171, 15.049], [8.304, 0.217, 14.371], [1.424, 8.566, 22.142], [1.521, 6.478, 14.218], [10.485, 1.564, 23.67], [4.634, 2.268, 17.225], [9.864, 8.406, 16.784], [2.792, 8.569, 23.616], [2.79, 5.07, 23.618], [4.087, -0.186, 23.246], [6.755, 3.429, 19.355], [8.014, 5.499, 17.047], [2.84, 3.146, 19.615], [1.469, 1.612, 19.95], [4.578, 8.72, 15.709], [1.757, 4.114, 15.106], [3.561, 7.143, 16.605], [2.837, 6.816, 21.659], [1.479, 8.594, 20.112], [5.232, 5.063, 23.669], [6.551, 5.384, 19.831], [8.041, 5.067, 23.623], [6.476, 1.545, 20.006], [10.004, 1.253, 14.485], [0.307, 3.317, 21.857], [2.291, 3.067, 17.599], [0.308, 6.816, 21.856], [10.485, 8.566, 23.669], [9.338, 6.816, 23.249], [3.814, 1.254, 18.889], [6.916, 8.542, 17.728], [5.758, 7.088, 18.986], [8.447, 0.05, 18.784], [2.678, -0.425, 19.06], [4.086, 3.313, 23.247], [8.087, -0.184, 21.665], [6.905, 8.536, 20.051], [8.043, 1.568, 23.624], [8.088, 6.815, 21.665], [6.392, 4.781, 16.161], [1.718, 4.859, 19.947], [6.674, 1.566, 22.149], [1.039, -0.16, 14.72], [5.52, 6.443, 17.01], [2.18, 8.308, 17.784], [2.837, -0.184, 21.66], [5.559, -0.184, 21.857], [9.34, -0.186, 23.248], [0.308, -0.184, 21.853], [1.422, 5.067, 22.143], [1.883, 6.779, 19.326], [5.234, 1.565, 23.674], [6.675, 8.565, 22.146], [6.222, -0.212, 19.039], [5.561, 6.815, 21.856], [9.337, 3.315, 23.251], [8.043, 8.568, 23.622], [9.823, 6.113, 16.944], [2.834, 3.316, 21.662], [10.484, 5.066, 23.672], [10.169, 1.901, 18.454], [6.405, 3.09, 17.371], [3.434, 6.16, 14.829], [1.941, 8.144, 15.374], [5.731, 0.272, 14.253], [8.698, 3.12, 18.9], [5.846, 0.531, 17.145], [10.296, 6.862, 18.834], [0.888, 9.522, 16.538], [3.815, 3.95, 14.249], [2.396, -0.187, 12.208], [1.841, 8.469, 11.075], [3.726, 1.915, 15.333], [3.619, 7.492, 11.424], [10.218, 1.003, 16.449], [4.346, 4.225, 16.318], [1.058, 7.745, 12.692], [2.67, -0.014, 16.816], [3.414, -0.116, 14.808], [6.757, 9.296, 15.763], [9.319, 8.806, 19.286], [0.573, -0.311, 18.407], [6.095, 2.975, 14.833], [10.484, 4.11, 17.138], [7.016, 1.721, 13.844]]}, "run_times": ["melt and quench of 2 cells with the learned potential PET-MAD, 64 runs (169 atoms): 2,068 to 5,326 s each on 4 vCPUs (AMD EPYC, Intel Xeon).", "r²SCAN relaxation, 127 runs (169 atoms): 461 to 5,617 s each on 16 vCPUs (AMD EPYC, Intel Xeon).", "HSE06 single point, 4 runs (169 atoms): 771 to 1,297 s each on 16 vCPUs (AMD EPYC, Intel Xeon)."]}